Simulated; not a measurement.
{"material": "amorphous In₁₂Se₈₈", "nominal_atomic_percent": {"In": 12.0, "Se": 88.0}, "how_its_cells_were_made": "A learned potential (a NEP) cooled 6 melts of about 100 atoms (starting temperature 1200 K) at 0.7 K/ps, under 0.3 GPa, and another, PET-MAD, annealed them. VASP, in r²SCAN+rVV10 without spin, then relaxed each glass's atoms and volume at 0 K. The melts were cooled under a load, which was chosen to bring six trial glasses near their measured densities. So fast a quench leaves more disorder than a real glass has, and the composition may really crystallise or unmix.", "cell": "Number 2 of 6. One cell's values scatter about the glass's.", "atoms_in_the_cell": {"In": 12, "Se": 88}, "structure": {"method": "A learned potential's quench, last relaxed in r²SCAN+rVV10 by our DFT code.", "cubic_cell_side_angstrom": 14.474, "positions_angstrom": {"In": [[5.17, 11.19, 13.49], [12.59, 7.41, 13.8], [9.39, 10.64, 1.04], [10.47, 10.19, 11.69], [5.98, 0.14, 0.6], [14.11, 9.13, 2.78], [10.41, 8.55, 8.13], [8.34, 13.8, 12.48], [1.13, 10.27, 14.02], [11.18, 0.39, 5.1], [7.02, 9.99, 10.38], [2.9, 12.0, 1.84]], "Se": [[9.11, 0.6, 7.08], [4.47, 0.21, 6.04], [4.28, 2.47, 2.75], [8.88, 7.22, 6.49], [13.3, 1.46, 1.7], [7.37, 12.29, 14.47], [9.68, 5.21, 7.46], [4.73, 10.73, 7.4], [9.71, 12.53, 4.6], [6.46, 8.81, 12.72], [11.71, 9.93, 14.0], [3.1, 1.33, 4.59], [1.3, 11.96, 12.04], [13.24, 3.76, 10.75], [3.53, 4.2, 6.32], [0.97, 1.12, 0.58], [12.72, 13.77, 7.07], [9.53, 0.34, 1.23], [6.27, 12.37, 3.33], [6.27, 5.72, 4.44], [12.83, 10.76, 10.23], [7.12, 7.95, 1.69], [10.93, 14.23, 12.86], [2.32, 5.72, 3.31], [2.85, 7.38, 12.18], [6.6, 0.24, 3.1], [4.07, 4.04, 13.09], [14.17, 1.93, 5.38], [5.33, 13.82, 11.05], [7.96, 13.31, 5.97], [4.1, 11.97, 4.11], [11.91, 5.2, 0.49], [11.04, 12.63, 8.27], [0.41, 7.95, 0.55], [7.61, 4.26, 3.24], [1.57, 5.11, 5.47], [10.73, 10.78, 6.81], [10.68, 12.88, 1.84], [7.03, 1.46, 13.14], [11.31, 0.64, 10.68], [0.38, 0.86, 12.85], [8.24, 2.41, 5.7], [2.81, 5.86, 14.0], [0.58, 0.3, 9.56], [3.83, 4.97, 9.74], [0.3, 11.71, 1.63], [3.75, 13.53, 14.34], [1.89, 6.09, 10.47], [7.7, 3.93, 7.39], [12.03, 2.88, 5.6], [0.16, 3.68, 8.62], [13.16, 7.03, 11.28], [1.85, 2.3, 9.29], [9.7, 2.31, 10.58], [8.68, 8.95, 13.56], [1.33, 10.14, 4.67], [4.64, 11.5, 10.89], [4.42, 5.9, 7.68], [14.33, 9.06, 11.07], [8.11, 9.59, 3.13], [12.73, 8.25, 5.7], [10.41, 1.76, 2.82], [2.0, 8.43, 6.21], [9.98, 6.31, 1.36], [11.77, 10.26, 3.23], [5.93, 5.0, 12.15], [7.52, 5.2, 13.95], [1.9, 13.07, 8.67], [14.18, 11.77, 5.91], [0.25, 3.32, 12.38], [2.34, 3.65, 2.18], [6.42, 9.22, 7.98], [9.25, 5.48, 12.39], [13.59, 6.79, 4.09], [9.73, 5.31, 3.46], [10.55, 3.55, 12.52], [10.41, 8.68, 4.5], [6.42, 0.05, 9.07], [13.82, 0.29, 3.67], [13.51, 12.48, 11.9], [12.59, 7.09, 7.74], [1.58, 13.17, 6.35], [2.7, 9.73, 8.02], [8.78, 11.97, 10.6], [5.27, 7.12, 2.81], [9.36, 8.23, 10.38], [3.61, 9.75, 0.53], [5.05, 1.6, 7.99]]}}, "density": {"method": "The volume that VASP's r²SCAN+rVV10 gave after the learned potential's quench.", "known_error": "It was about 4% under the measured density in 32 chalcogenide glasses and films.", "g_per_cm3": 4.56}, "thermal_conductivity": {"method": "Calculated by the harmonic theory of Allen and Feldman, in r²SCAN+rVV10 without spin, by our plane-wave PAW DFT code. That relaxed the cell's atoms again at its volume, to 0.003 eV/Å, and found its force constants by perturbation theory, at 300 eV and Γ. They were interpolated to 4×4×4 wavevectors. The long-ranged forces of the Born charges are left out in this cell, where the filled and empty levels at that k-point, which may be a defect's, lie within 0.5 eV, and the levels there are smeared by 0.05 eV. A mode's diffusivity sums its couplings to the others by the heat flux, and we gave that sum's delta function a Gaussian's standard deviation of 0.34 meV, which is four spacings of the lower half of the modes. The modes have Bose–Einstein statistics, and the structure is frozen at every temperature. Anharmonicity, the long free paths of sound waves, any electrons' heat and a film's interfaces are left out.", "known_error": "It usually reads low, and it failed its check on changes. For about 35 chalcogenide glasses and films at room temperature, it gave a median of about 0.75 of the measured value, and 0.6 to 1.15 for eight in ten. Most bulk selenides read about 0.7, as did Ge₂Sb₂Te₅, the best-measured film, while one laboratory's films and two Te-rich glasses mostly read high. It followed the changes among bulk Ge–Ga–Se glasses, but among like tellurides it did worse than assuming none. Other temperatures are unchecked, and many such glasses soften or crystallise below 600 K.", "cautions": ["Some of these results are doubtful; see the notes after them."], "at_300_k_w_per_m_k": 0.141, "along_x_y_and_z_at_300_k_w_per_m_k": [0.146, 0.131, 0.146], "by_temperature_w_per_m_k": {"100 K": 0.131, "150 K": 0.136, "200 K": 0.139, "250 K": 0.14, "300 K": 0.141, "400 K": 0.141, "500 K": 0.142, "600 K": 0.142}, "notes_on_the_results": {"cautions": ["In this cell, some interpolated modes away from Γ are imaginary, and are left out."]}}, "run_times": ["r²SCAN+rVV10 relaxation, perturbation theory and Allen–Feldman sums in our DFT code (100 atoms): 954 s on 16 vCPUs (AMD EPYC)."]}